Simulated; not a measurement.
{"formula": "K2UNpS6", "space_group": "P2_1/c", "property": "effective masses", "method": {"name": "r²SCAN+rVV10 without spin–orbit coupling or phonons, as the bare bands' conductivity masses, averaged over each edge's carriers at 300 K", "program": "The DFT code and BoltzTraP2 26.3.1", "known_error": "We have no test on magnets or on bands as narrow as its electrons', whose masses depend strongly on the functional, and whose real carriers often hop as small polarons."}, "notes": ["A carrier's mass is the harmonic mean over directions.", "The distance to the next band is the least at one k-point, among the states within 0.1 eV of the edge.", "A density-of-states mass is that of one band with both spins which would hold as many carriers.", "The moments are held in their order, which a real crystal may have lost at 300 K. Another order, even of nearly the same energy, can halve or double a heavy mass.", "In reality an actinide's 5f bands are much changed by spin–orbit coupling and by correlation, which are left out, so the figures for any edge that is made of them are only a rough guide.", "Coordinates of k are in the reciprocal axes of the conventional cell.", "The remaining notes are on the crystal's structure and ground state.", "A partly filled 5f shell has several states in r²SCAN, and a calculation can end in one that is up to 0.1 eV per atom above the lowest, with another gap and another ranking of the magnetic orders.", "The ground state's moments on neptunium are the spins alone, without the orbital moments that spin–orbit coupling brings. The real moments on neptunium, and their order, may be quite different, or they may vanish.", "r²SCAN puts the filled 5f levels of neptunium too high and the empty ones too low, so the real gap may be much wider than r²SCAN's.", "The ground state's two gaps alone don't show whether spin–orbit coupling has inverted the bands.", "With spin–orbit coupling a gap in r²SCAN+rVV10 is usually too narrow, unless the bands are inverted, so it needn't be nearer the real one than the gap without.", "r²SCAN+rVV10 can choose the wrong magnetic order, or give one to a crystal that really has none."], "caution": "Some of these results are doubtful; see the notes after them.", "structure": {"cell": {"a": 7.181, "b": 7.24, "c": 12.5, "beta": 125}, "sites": [["K", "4e", 0.2425, 0.0363, 0.75], ["U", "2a", 0, 0, 0], ["Np", "2d", 0.5, 0, 0.5], ["S", "4e", 0.174, 0.217, 0.4688], ["S", "4e", 0.2517, 0.7061, 0.4687], ["S", "4e", 0.3051, 0.008, 0.2443]], "relaxed_in": "r²SCAN+rVV10", "starting_structure": "a calculated one from the Alexandria database"}, "values": {"electron_mass_mₑ": 23, "electron_masses_by_direction_mₑ": {"at 3° from the normal to the bc plane": 19, "along b": 24, "at 3° from c": 28}, "electron_density_of_states_mass_mₑ": 9.5, "effective_density_of_conduction_states_at_300_K_per_cm3": 7.3e+20, "conduction_bottom_at": "zone-boundary point k = (0.5, 0, 0)", "distance_to_the_next_conduction_band_of_its_spin_eV": 0.0, "distance_to_the_conduction_bottom_of_the_other_spin_eV": 0.08, "hole_mass_mₑ": 0.87, "hole_masses_by_direction_mₑ": {"along b": 0.75, "at 14° from the normal to the ab plane": 0.79, "at 14° from a": 1.2}, "hole_density_of_states_mass_mₑ": 0.86, "effective_density_of_valence_states_at_300_K_per_cm3": 2e+19, "valence_top_at": "zone-boundary point k = (0.5, 0, 0)", "distance_to_the_next_valence_band_of_its_spin_eV": 0.0, "distance_to_the_valence_top_of_the_other_spin_eV": 0.42}, "ground_state": {"method": "r²SCAN+rVV10", "program": "dft", "energy_above_hull_meV_per_atom": 64, "magnetic_order": "ferromagnetic"}, "notes_on_the_results": {"notes": ["Spin–orbit coupling, which is left out, takes much of r²SCAN+rVV10's gap, so the real masses may be far from these, and even several times lighter.", "HSE06 puts the conduction bottom at Γ, so the electrons' masses may differ from these.", "The gap of these bands, 0.49 eV, is well under HSE06's, 1.45, so their edges may be other states than the real ones, or have other shapes."]}, "run_times": {"this_property": ["r²SCAN+rVV10 single point with band energies, 6 runs (20 atoms, 72 k-points, spin-polarised): from 2.7 min (bands at 33 k-points) to 6.5 min (bands at 320 k-points) on 16 vCPUs (Intel Xeon), summing to 29 min.", "BoltzTraP2, band interpolation and Boltzmann transport (20 atoms, 26 bands, 553 irreducible k-points): 33 s on 4 vCPUs (AMD EPYC).", "Together these used 7.9 vCPU-hours."]}}